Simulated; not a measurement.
{"formula": "C7H8ClNOZn", "space_group": "P2_12_12_1", "property": "Bader charges", "method": {"name": "r²SCAN+rVV10, with Bader's analysis of the density", "program": "our DFT code", "known_error": "In our tests on over 100 crystals, our DFT code's and VASP's mean charges of an element differed by 0.01 e in the median, and by about 0.3 e at most, in perchlorates, where our DFT code's match a calculation with all the electrons."}, "notes": ["Sites are numbered by element in the order of the structure's list, and are given only where an element's atoms differ by 0.05 e or more.", "A Bader charge is not an oxidation state: in a salt it's usually smaller, and in an alloy it also counts how the atoms share the space.", "Our own script averages the atoms' charges, and gives any maximum of the density on a bond between two like atoms of a non-metal or metalloid to those atoms.", "The remaining notes are on the crystal's structure and ground state.", "The gap in r²SCAN+rVV10 is typically 20 to 30% too narrow, by our tests."], "structure": {"cell": {"a": 4.767, "b": 9.188, "c": 18.217}, "sites": [["N", "4a", -0.0134, 0.0781, 0.1071], ["H", "4a", -0.0121, 0.06, 0.5254], ["H", "4a", -0.0225, 0.3458, 0.7752], ["H", "4a", 0.1531, 0.2259, 0.8362], ["H", "4a", 0.0534, 0.6059, 0.7822], ["H", "4a", 0.1446, 0.7352, 0.0587], ["H", "4a", 0.1767, 0.711, 0.256], ["H", "4a", 0.2261, 0.1837, 0.3487], ["H", "4a", 0.2596, 0.0357, 0.4608], ["Zn", "4a", 0.1165, 0.2731, 0.0671], ["C", "4a", 0.0376, 0.8231, 0.0868], ["C", "4a", 0.1075, 0.9667, 0.0715], ["C", "4a", 0.1663, 0.2951, 0.3609], ["C", "4a", 0.2076, 0.5523, 0.3405], ["C", "4a", 0.1785, 0.9966, 0.5138], ["C", "4a", 0.1791, 0.3199, 0.8002], ["C", "4a", 0.2097, 0.5889, 0.8243], ["O", "4a", 0.1195, 0.8478, 0.5113], ["Cl", "4a", 0.2447, 0.5361, 0.6308]], "relaxed_in": "r²SCAN+rVV10", "starting_structure": "a measured one from the Crystallography Open Database"}, "values": {"mean_charges_e": {"N": -1.36, "H": 0.06, "Zn": 1.26, "C": 0.22, "O": -1.22, "Cl": -0.68}, "charges_of_unlike_sites_e": {"H1": 0.03, "H2": 0.03, "H3": 0.06, "H4": 0.08, "H5": 0.08, "H6": 0.05, "H7": 0.09, "H8": 0.05, "C1": -0.02, "C2": 0.52, "C3": -0.04, "C4": 0.52, "C5": 0.58, "C6": -0.03, "C7": -0.01}, "mean_basin_volumes_Å3": {"N": 13.6, "H": 6.6, "Zn": 11.8, "C": 9.8, "O": 13.9, "Cl": 34.6}}, "ground_state": {"method": "r²SCAN+rVV10", "program": "our DFT code", "energy_above_hull_meV_per_atom": 165, "magnetic_order": "none"}, "notes_on_the_results": {"notes": ["The basins leave out 2% of the cell, where the density is under 0.001 electrons per bohr³.", "The remaining notes are on the crystal's structure and ground state.", "Its volume ends 6% smaller than in the measured structure from which it began. The calculation leaves out thermal and zero-point expansion."]}, "run_times": {"this_property": ["Our DFT code, r²SCAN+rVV10 single point with Bader charges (76 atoms, 60 k-points): 62 s on 16 vCPUs (AMD EPYC)."]}}